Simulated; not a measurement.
{"formula": "LaCoCuGa2", "space_group": "P4/nmm", "property": "relaxed structure and formation energy", "method": {"name": "r²SCAN", "program": "dft", "known_error": "On magnetic metals in our tests, it missed measured formation enthalpies by 0.08 eV per atom and volumes by 2% on average. Its competing phases and elements may have used any of our builds. Put on one zero, their energies agreed within 0.13 meV per atom in nine of ten, but about one magnetic run in fifty ended in another state."}, "notes": ["A learned potential took the relaxation's first steps, and DFT finished it. No distortion of lower symmetry was looked for, except any that an order of spins or orbitals brings, so the crystal may be unstable against one.", "The hull is built from a list of measured and predicted phases of these elements, in the same method. Most of those were relaxed by a learned potential and then loosely by DFT, which in a few left the potential's cell as it was.", "In our tests the cohesive energies of 22 transition metals missed by 0.4 eV per atom on average, and a compound carries its elements' errors in proportion.", "The states at the Fermi level are averaged over about 0.1 eV.", "A label such as Ga1 counts that element's sites, in the structure's order.", "Our list of phases has no other structure of this formula, so none was compared.", "r²SCAN puts the magnetic metals Cr, Fe and Co too low in energy beside many of their compounds, so one that has been made can seem unstable, most of all where that element is among its competing phases. In our tests, the formation energies of CoSb, Co₂P, Zr₂Co, HfCo₂, FeGe, FeSi and Cr₃Si lay about 0.1 to 0.2 eV per atom above measured ones, but those of Pt's alloys with Cr or Fe (CrPt₃, FePt, FePt₃ and Fe₃Pt) lay about as far below.", "r²SCAN can give a metal moments that are too large, or that the real one lacks, and can choose the wrong order."], "structure": {"origin_choice": 2, "cell": {"a": 4.386, "c": 9.345}, "sites": [["La", "2c", 0.25, 0.25, 0.2403], ["Co", "2c", 0.25, 0.25, 0.6068], ["Cu", "2a", 0.75, 0.25, 0], ["Ga", "2b", 0.75, 0.25, 0.5], ["Ga", "2c", 0.25, 0.25, 0.8614]], "relaxed_in": "r²SCAN", "before_relaxation": {"source": "a calculated one from the Open Quantum Materials Database", "space_group": "P4/nmm", "origin_choice": 2, "cell": {"a": 4.28, "c": 9.842}, "sites": [["La", "2c", 0.25, 0.25, 0.2517], ["Co", "2c", 0.25, 0.25, 0.6256], ["Cu", "2a", 0.75, 0.25, 0], ["Ga", "2b", 0.75, 0.25, 0.5], ["Ga", "2c", 0.25, 0.25, 0.8692]]}}, "values": {"formation_energy_eV_per_atom": -0.367, "energy_above_hull_meV_per_atom": 124, "cohesive_energy_eV_per_atom": 4.01, "band_gap_eV": 0.0, "states_at_fermi_level_per_eV_per_atom": 0.47, "unenhanced_sommerfeld_coefficient_mJ_per_K2_per_mol_of_atoms": 1.12, "density_g_per_cm3": 7.4, "volume_Å3_per_atom": 17.98, "magnetic_order": "antiferromagnetic", "kind_of_order_is_decided_in_this_method": true, "net_moment_μB_per_formula_unit": 0.0, "dimensions_of_bonding": 3, "is_polar": false, "nearest_neighbours_Å": {"Co–Ga": 2.38, "Cu–Ga": 2.55, "La–Cu": 3.14}, "neighbours": {"La": "4 Cu at 3.14 Å, 8 Ga (4 at 3.24 and 4 at 3.27 Å) and 5 Co (4 at 3.41 and 1 at 3.42 Å)", "Co": "5 Ga (1 at 2.38 and 4 at 2.41 Å) and 5 La (4 at 3.41 and 1 at 3.42 Å)", "Cu": "4 Ga at 2.55 Å, 4 Cu at 3.10 Å and 4 La at 3.14 Å", "Ga1": "4 Co at 2.41 Å, 4 Ga at 3.10 Å and 4 La at 3.27 Å", "Ga2": "1 Co at 2.38 Å, 4 Cu at 2.55 Å and 4 La at 3.24 Å"}, "shortest_distances_of_other_pairs_Å": {"Co–Co": 3.69}, "lowest_mixture_of_other_formulas": [{"formula": "LaGa2", "space_group": "P6/mmm", "share_of_atoms": 0.6, "formation_energy_eV_per_atom": -0.819, "structure_is_from": "the Materials Project"}, {"formula": "Co", "share_of_atoms": 0.2}, {"formula": "Cu", "share_of_atoms": 0.2}], "energy_above_that_mixture_meV_per_atom": 124}, "notes_on_the_results": {"notes": ["The formation energy is relative to double hcp La, ferromagnetic fcc Co (lower in r²SCAN than its usual form), fcc Cu and α-Ga."]}, "run_times": {"relaxation_and_ground_state": ["The learned potential PET-OMat, first guess at the structure, which DFT may not use (10 atoms): 12 s on 4 vCPUs (AMD EPYC).", "r²SCAN single point, 7 runs (10 atoms): from 13 s (294 k-points, light settings) to 30 s (384 k-points, spin-polarised, light settings) on 4 vCPUs (AMD EPYC), summing to 2.6 min.", "r²SCAN single point, 7 runs (spin-polarised): from 15 s (20 atoms, 196 k-points, light settings) to 45 s (20 atoms, 240 k-points) on 16 vCPUs (AMD EPYC), summing to 3.1 min.", "r²SCAN relaxation, 3 runs (spin-polarised): from 21 s (20 atoms, 98 k-points, 5 steps) to 60 s (20 atoms, 100 k-points, 8 steps) on 16 vCPUs (AMD EPYC), summing to 1.9 min.", "r²SCAN single point with band energies (20 atoms, 256 k-points, bands at 77 k-points, spin-polarised): 44 s on 16 vCPUs (AMD EPYC).", "Together these used 1.7 vCPU-hours."]}}